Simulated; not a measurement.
{"formula": "NiV2Te4", "space_group": "C2/m", "property": "orbital make-up of the electronic states", "method": {"name": "r²SCAN, with Löwdin's projections of the states", "program": "our DFT code", "known_error": "In our tests on 61 crystals, our DFT code and VASP agreed within 0.05 eV on a centre and 1 point on a share nine times in ten, but another choice of orbitals often changes a share by 10 to 60% of itself, and typically moves a centre by 0.1 eV, or by 0.3 for an early metal's d and 0.7 for a metal's p."}, "notes": ["Our DFT code projects the states on free atoms' orbitals, made orthogonal by Löwdin's method, and our own script averages over energy, so counts and shares are approximate.", "A shell's centre is the mean energy of the middle 80% of its filled states, over all its element's atoms, and its marks are the means around their 10% and 90% points. Its count includes its share of the bonds, so a formally empty shell has one too.", "Energies are from the Fermi level, and states are counted down to −12 eV, or −17 for V 3d, Te 5s and Te 5p. A shell may have gaps between its marks, so its centre is a mean and needn't be a level. Weight in a distant band can pull a mark far out, and the centre too.", "Densities of states are of both spins, and are converged to about 5%, except beside narrow peaks and in dips. Those at the Fermi level are averaged over about 0.1 eV, so beside a steep edge they take in its tail.", "The rest of the states lies in shells that aren't named, such as most elements' outer s, or in no orbital, as between the atoms. Most metals' empty p shells aren't projected on, so their neighbours' counts and shares take in part of that weight.", "These states are calculated without spin–orbit coupling, which would split Te 5p.", "The remaining notes are on the crystal's structure and ground state.", "r²SCAN can give a metal moments that are too large, or that the real one lacks, and can choose the wrong order."], "caution": "The crystal's structure or ground state is in some doubt; see the notes after the results.", "structure": {"cell": {"a": 13.9, "b": 3.936, "c": 6.697, "beta": 117.46}, "sites": [["Ni", "2a", 0, 0, 0], ["V", "4i", 0.2569, 0, 0.2994], ["Te", "4i", 0.108, 0, 0.444], ["Te", "4i", 0.3646, 0, 0.0226]], "relaxed_in": "r²SCAN", "starting_structure": "a calculated one from the Alexandria database"}, "values": {"filled_shells": {"Ni 3d": {"electrons_per_atom": 8.8, "centre_eV": -2.4, "lower_mark_eV": -4.0, "upper_mark_eV": -1.1}, "V 3d": {"electrons_per_atom": 3.9, "centre_eV": -1.62, "lower_mark_eV": -4.1, "upper_mark_eV": -0.4}, "Te 5s": {"electrons_per_atom": 1.8, "centre_eV": -11.51, "lower_mark_eV": -12.4, "upper_mark_eV": -8.8}, "Te 5p": {"electrons_per_atom": 4.5, "centre_eV": -3.21, "lower_mark_eV": -5.3, "upper_mark_eV": -1.1}}, "states_at_the_fermi_level_per_eV_per_atom": 0.29, "mean_states_per_eV_per_atom_in_ranges_from_the_fermi_level": {"−1.5 to 0 eV": 0.78, "−0.3 to 0 eV": 0.41, "0 to 0.3 eV": 0.31, "0 to 1.5 eV": 0.51}, "shares_at_the_fermi_level_percent": {"V 3d": 43, "Te 5p": 27, "Ni 3d": 25, "Te 5s": 2, "the rest": 3}, "states_at_the_fermi_level_per_eV_per_atom_of_its_element": {"Ni 3d": 0.51, "V 3d": 0.44, "Te 5s": 0.009, "Te 5p": 0.14}}, "ground_state": {"method": "r²SCAN", "program": "our DFT code", "energy_above_hull_meV_per_atom": 52, "magnetic_order": "antiferromagnetic", "kind_of_order_is_decided_in_this_method": false}, "notes_on_the_results": {"notes": ["Within 1.5 eV of the Fermi level the density of states, per eV and atom and averaged over about 0.1 eV, is highest (1.19) at −0.85 eV. Within 1.5 eV of the Fermi level it is lowest (0.29) at the Fermi level.", "The remaining notes are on the crystal's structure and ground state.", "The magnetic order is undecided, since the lowest states are too close to rank with confidence.", "In its magnetic order, a distortion shifts atoms by up to 0.03 Å, which is averaged out in the structure that is given."]}, "run_times": {"this_property": ["Our DFT code, r²SCAN single point with density of states (14 atoms, 162 k-points, 1,020-point k-mesh for the density of states, spin-polarised): 5.4 min on 16 vCPUs (AMD EPYC)."]}}